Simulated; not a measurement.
{"formula": "BaSr3Au2", "space_group": "C2/m", "property": "relaxed structure and formation energy", "method": {"name": "r²SCAN", "program": "dft", "known_error": "On alloys and other crystals with few anions or none in our tests, it missed measured formation enthalpies by 0.05 eV per atom and volumes by 1.5% on average. Its competing phases and elements may have used any of our builds. Put on one zero, their energies agreed within 0.13 meV per atom in nine of ten, but about one magnetic run in fifty ended in another state."}, "notes": ["A learned potential took the relaxation's first steps, and DFT finished it. No distortion of lower symmetry was looked for, except any that an order of spins or orbitals brings, so the crystal may be unstable against one.", "The values with spin–orbit coupling rest on a further run, with no atom moved and the spins started along c. All the others leave it out.", "The hull is built from a list of measured and predicted phases of these elements, in the same method. Most of those were relaxed by a learned potential and then loosely by DFT, which in a few left the potential's cell as it was.", "In our tests the cohesive energies of 22 transition metals missed by 0.4 eV per atom on average, and a compound carries its elements' errors in proportion.", "The states at the Fermi level are averaged over about 0.1 eV.", "A label such as Sr1 counts that element's sites, in the structure's order.", "The formation energy is relative to bcc Ba, fcc Sr (ferromagnetic in r²SCAN, unlike the real metal; the moments lower that metal by about 8 meV per Sr atom) and fcc Au.", "Our list of phases has no other structure of this formula, so none was compared."], "caution": "Some of these results are doubtful; see the notes after them.", "structure": {"cell": {"a": 21.21, "b": 4.298, "c": 11.544, "beta": 114.91}, "sites": [["Ba", "4i", 0.1138, 0, 0.143], ["Sr", "4i", 0.0109, 0, 0.679], ["Sr", "4i", 0.327, 0, 0.1044], ["Sr", "4i", 0.3222, 0, 0.4418], ["Au", "4i", 0.2462, 0, 0.7908], ["Au", "4i", 0.4805, 0, 0.1099]], "relaxed_in": "r²SCAN", "before_relaxation": {"source": "a calculated one from the Alexandria database", "space_group": "C2/m", "cell": {"a": 21.009, "b": 4.363, "c": 11.403, "beta": 113.74}, "sites": [["Ba", "4i", 0.1133, 0, 0.1437], ["Sr", "4i", 0.0209, 0, 0.6826], ["Sr", "4i", 0.3236, 0, 0.1025], ["Sr", "4i", 0.3278, 0, 0.457], ["Au", "4i", 0.243, 0, 0.7759], ["Au", "4i", 0.4791, 0, 0.1129]]}}, "values": {"formation_energy_eV_per_atom": -0.532, "energy_above_hull_meV_per_atom": 52, "cohesive_energy_eV_per_atom": 2.91, "band_gap_eV": 0.0, "states_at_fermi_level_per_eV_per_atom": 0.61, "unenhanced_sommerfeld_coefficient_mJ_per_K2_per_mol_of_atoms": 1.45, "density_g_per_cm3": 5.53, "volume_Å3_per_atom": 39.76, "magnetic_order": "ferromagnetic", "kind_of_order_is_decided_in_this_method": false, "net_moment_μB_per_formula_unit": 0.2, "formation_energy_with_spin_orbit_eV_per_atom": -0.532, "band_gap_with_spin_orbit_eV": 0.0, "dimensions_of_bonding": 3, "is_polar": false, "nearest_neighbours_Å": {"Au–Au": 2.98, "Sr–Au": 3.17, "Ba–Au": 3.44}, "neighbours": {"Ba": "6 Au (2 at 3.44, 2 at 3.48 and 2 at 3.50 Å), 4 Sr (1 at 3.97, 2 at 4.17 and 1 at 4.31 Å) and 2 Ba at 4.30 Å", "Sr1": "2 Au at 3.20 Å (84° apart), 3 Sr (2 at 3.93 and 1 at 3.96 Å) and 1 Ba at 3.97 Å", "Sr2": "4 Au (2 at 3.17, 1 at 3.23 and 1 at 3.29 Å), 5 Sr (2 at 3.80, 2 at 3.93 and 1 at 3.94 Å) and 2 Ba at 4.17 Å", "Sr3": "2 Au at 3.26 Å (82° apart), 7 Sr at 3.94 to 4.39 Å and 1 Ba at 4.31 Å", "Au1": "5 Sr (2 at 3.17, 2 at 3.26 and 1 at 3.29 Å) and 2 Ba at 3.48 Å", "Au2": "1 Au at 2.98 Å, 3 Sr (2 at 3.20 and 1 at 3.23 Å) and 4 Ba (2 at 3.44 and 2 at 3.50 Å)"}, "lowest_mixture_of_other_formulas": [{"formula": "Sr2Au", "space_group": "Pbca", "share_of_atoms": 0.5, "formation_energy_eV_per_atom": -0.59, "structure_is_by_analogy": true}, {"formula": "Sr3Au2", "space_group": "R-3", "share_of_atoms": 0.278, "formation_energy_eV_per_atom": -0.693, "structure_is_from": "the Materials Project"}, {"formula": "Ba3Au", "space_group": "P6_322", "share_of_atoms": 0.222, "formation_energy_eV_per_atom": -0.436, "structure_is_from": "our own calculations"}], "energy_above_that_mixture_meV_per_atom": 52}, "notes_on_the_results": {"notes": ["The magnetic order is undecided, since no order with opposed spins was tried. DFT often gives a metal weak moments that the real one lacks, so this one's may not be real.", "Its states at the Fermi level have no value with spin–orbit coupling, since the ground state and the further runs with it and without it don't all have the same net moment, which may or may not be the coupling's doing."]}, "run_times": {"relaxation_and_ground_state": ["The learned potential PET-MAD, first guess at the structure, which DFT may not use (12 atoms): 16 s on 4 vCPUs (Intel Xeon).", "r²SCAN single point, 2 runs (12 atoms): 18 s (81 k-points, light settings) and 43 s (24 k-points, spin-polarised) on 4 vCPUs.", "r²SCAN single point, 2 runs (12 atoms, 81 k-points, spin-polarised, light settings): 11 to 20 s each on 16 vCPUs.", "r²SCAN relaxation, 4 runs (12 atoms): from 24 s (90 k-points, 6 steps) to 84 s (225 k-points, spin-polarised, 3 steps) on 16 vCPUs, summing to 3.1 min.", "r²SCAN single point with band energies (12 atoms, 225 k-points, bands at 156 k-points, spin-polarised): 4.0 min on 16 vCPUs (Intel Xeon).", "r²SCAN single point with density of states (12 atoms, 48 k-points, 384-point k-mesh for the density of states, spin-polarised): 39 s on 16 vCPUs (AMD EPYC).", "r²SCAN+SOC single point with density of states (12 atoms, 48 k-points, 384-point k-mesh for the density of states): 1.8 min on 16 vCPUs (AMD EPYC).", "Together these used 2.8 vCPU-hours."]}}